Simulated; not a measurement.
{"formula": "C14H13NO5", "space_group": "P-1", "property": "orbital make-up of the electronic states", "method": {"name": "r²SCAN+rVV10, with Löwdin's projections of the states", "program": "our DFT code", "known_error": "In our tests on 61 crystals, our DFT code and VASP agreed within 0.05 eV on a centre and 1 point on a share nine times in ten, but another choice of orbitals often changes a share by 10 to 60% of itself, and typically moves a centre by 0.1 eV, or by 0.3 for an early metal's d and 0.7 for a metal's p."}, "notes": ["Our DFT code projects the states on free atoms' orbitals, made orthogonal by Löwdin's method, and our own script averages over energy, so counts and shares are approximate.", "A shell's centre is the mean energy of the middle 80% of its filled states, over all its element's atoms, and its marks are the means around their 10% and 90% points. Its count includes its share of the bonds, so a formally empty shell has one too.", "Energies are from the valence-band top, and states are counted down to −12 eV. A shell may have gaps between its marks, so its centre is a mean and needn't be a level. Weight in a distant band can pull a mark far out, and the centre too.", "The shares of the highest filled and the lowest empty state are means over any states that are degenerate with them. Those within 0.3 eV can differ, since a flatter band nearby can outweigh that state.", "The rest of the states lies in shells that aren't named, such as most elements' outer s, or in no orbital, as between the atoms.", "The remaining notes are on the crystal's structure and ground state.", "In a crystal of molecules, the gap in r²SCAN+rVV10 was typically 35 to 45% narrower than by G₀W₀ in our tests."], "caution": "Some of these results are doubtful; see the notes after them.", "structure": {"cell": {"a": 8.287, "b": 8.736, "c": 9.428, "alpha": 72.32, "beta": 70.32, "gamma": 73.92}, "sites": [["C", "2i", 0.0081, 0.2007, 0.432], ["C", "2i", 0.0901, 0.6322, 0.0846], ["C", "2i", 0.1675, 0.5854, 0.9447], ["C", "2i", 0.1518, 0.5474, 0.213], ["C", "2i", 0.1846, 0.7456, 0.5157], ["C", "2i", 0.2406, 0.984, 0.0125], ["C", "2i", 0.3068, 0.4525, 0.9279], ["C", "2i", 0.2888, 0.4149, 0.1981], ["C", "2i", 0.275, 0.1995, 0.4679], ["C", "2i", 0.3649, 0.3671, 0.0576], ["C", "2i", 0.3564, 0.2716, 0.5488], ["C", "2i", 0.3769, 0.305, 0.315], ["C", "2i", 0.394, 0.8543, 0.0428], ["C", "2i", 0.4725, 0.8038, 0.7778], ["H", "2i", 0.0186, 0.2649, 0.9063], ["H", "2i", 0.1181, 0.6536, 0.8459], ["H", "2i", 0.0947, 0.5845, 0.3219], ["H", "2i", 0.1584, 0.9404, -0.0295], ["H", "2i", 0.2208, 0.6149, 0.5185], ["H", "2i", 0.1692, 0.024, 0.1193], ["H", "2i", 0.246, 0.7739, 0.5875], ["H", "2i", 0.2328, 0.8093, 0.3951], ["H", "2i", 0.2631, 0.3412, 0.6315], ["H", "2i", 0.2881, 0.0865, 0.9214], ["H", "2i", 0.3681, 0.4193, 0.818], ["H", "2i", 0.3098, 0.068, 0.4786], ["H", "2i", 0.4562, 0.186, 0.6004], ["O", "2i", 0.091, 0.2528, 0.5058], ["O", "2i", 0.0882, 0.1197, 0.3373], ["O", "2i", 0.3601, 0.9045, 0.7275], ["O", "2i", 0.4327, 0.3791, 0.4033], ["O", "2i", 0.4382, 0.8232, 0.1607], ["N", "2i", 0.5068, 0.2319, 0.0727]], "relaxed_in": "r²SCAN+rVV10", "starting_structure": "a measured one from the Crystallography Open Database"}, "values": {"filled_shells": {"C 2p": {"electrons_per_atom": 2.6, "centre_eV": -5.05, "lower_mark_eV": -9.0, "upper_mark_eV": -1.4}, "H 1s": {"electrons_per_atom": 0.7, "centre_eV": -5.3, "lower_mark_eV": -9.3, "upper_mark_eV": -2.8}, "O 2p": {"electrons_per_atom": 4.5, "centre_eV": -3.81, "lower_mark_eV": -7.7, "upper_mark_eV": -0.9}, "N 2p": {"electrons_per_atom": 3.4, "centre_eV": -6.19, "lower_mark_eV": -11.0, "upper_mark_eV": -0.9}}, "shares_within_0.3_eV_of_the_valence_band_top_percent": {"C 2p": 71, "O 2p": 17, "N 2p": 11, "H 1s": 1, "the rest": 2}, "shares_within_0.3_eV_of_the_conduction_band_bottom_percent": {"C 2p": 65, "O 2p": 26, "H 1s": 1, "N 2p": 1, "the rest": 7}, "shares_of_the_highest_filled_state_percent": {"C 2p": 73, "O 2p": 14, "N 2p": 11, "the rest": 1}, "shares_of_the_lowest_empty_state_percent": {"C 2p": 65, "O 2p": 26, "N 2p": 1, "the rest": 8}}, "ground_state": {"method": "r²SCAN+rVV10", "program": "our DFT code", "energy_above_hull_meV_per_atom": 245, "magnetic_order": "none"}, "notes_on_the_results": {"notes": ["What a shell has below the lowest energy that is counted, as in the 2s bands of N, O and F, is left out, so its count can be short. That limit may run through a band here, so the marks and centres of N 2p may depend on it.", "The remaining notes are on the crystal's structure and ground state.", "The crystal's relaxation moved far from the starting structure.", "Its volume ends 9% smaller and its cell's b ends 10% shorter than in the measured structure from which it began. The calculation leaves out thermal and zero-point expansion."]}, "run_times": {"this_property": ["Our DFT code, r²SCAN+rVV10 single point with density of states (66 atoms, 36 k-points, 392-point k-mesh for the density of states): 5.1 min on 16 vCPUs (Intel Xeon)."]}}